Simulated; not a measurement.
{"formula": "Ni4PdPt", "space_group": "C2/m", "property": "band gap", "method": {"name": "HSE06, without phonons or spin–orbit coupling", "program": "dft", "known_error": "In our tests HSE06 closed several narrow gaps, of up to 0.3 eV, and an optical one of 0.75 eV. A zero can also be false where the real crystal has a lower symmetry."}, "notes": ["The remaining notes are on the crystal's structure and ground state.", "r²SCAN can give a metal moments that are too large, or that the real one lacks, and can choose the wrong order."], "values": {"band_gap_eV": 0.0}, "structure": {"cell": {"a": 4.431, "b": 7.8, "c": 4.434, "beta": 106.73}, "sites": [["Ni", "4g", 0, 0.3293, 0], ["Ni", "4h", 0, 0.1734, 0.5], ["Pd", "2a", 0, 0, 0], ["Pt", "2d", 0, 0.5, 0.5]], "relaxed_in": "r²SCAN", "starting_structure": "a calculated one from the Alexandria database"}, "ground_state": {"method": "r²SCAN", "program": "dft", "energy_above_hull_meV_per_atom": 38, "band_gap_eV": 0.0, "band_gap_with_spin_orbit_eV": 0.0, "magnetic_order": "ferromagnetic"}, "notes_on_the_results": {"notes": ["Neither spin has a gap at the Fermi level in HSE06.", "HSE06's result is from a start with a U on the d or f orbitals (but none in the result), which ends 9 meV per atom below the usual start, with no atom moved."]}, "run_times": {"this_property": ["HSE06 single point with band energies, 2 runs (6 atoms, 192 k-points, bands at 11 k-points, spin-polarised): 45 to 67 s each on 16 vCPUs (AMD EPYC).", "HSE06 single point (6 atoms, 192 k-points, spin-polarised): 56 s on 16 vCPUs (AMD EPYC).", "Together these used 45 vCPU-minutes."]}}